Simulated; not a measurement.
{"material": "amorphous SiO₂/largely crystalline HfO₂ with an oxide layer of Hg, at 3.6×10¹⁴ cations/cm²", "family": "thinner and thicker dipole layers between amorphous silica and largely crystalline hafnia", "design": {"dopant": "Hg", "codopant": null, "share": 50, "cations": 4}, "added_cations_1e14_per_cm2": {"Hg": 3.63}, "method": "Learned potentials made this structure. NEP89 quenched the two films, and PET-MAD relaxed them, and then, with every mass set to 25 u, melted the middle of the stack at 5000 K, held it at 3200 K for 4.5 ps, cooled it to 1400 K in 9 ps and then to 100 K, and relaxed it. r²SCAN at 500 eV (PAW, Γ point, dipole correction) then relaxed it for up to 12 steps, towards 0.12 eV/Å. Atoms tagged 0 stayed where the potentials put them, and those tagged 2 moved as one body. The undoped stacks' and crystalline oxides' values were calculated beforehand in the DFT code, with the same PAW files. A threshold shift is the vacuum step of a blank, which is the same stack with a layer of HfO₂, less this stack's. The blank's layer has as many cations as this one. What HSE06 adds to the blank is taken from a blank with eight. No cell was tested for whether bonds still join the silica to the hafnia.", "check_against_measurements": "At this dose the method failed its check. With La, Al and Y, mean shifts from the blank were 0.165 V off, where predicting no shift gives 0.166, though the three came out in the measured order. From the stack with no layer, which wasn't the check's zero, they were 0.05 V off. The measured values were interpolated or scaled from other doses, and the other elements and quantities are unchecked at this one. No measured shift was compared for Hg.", "limits": "There is no silicon channel, gate metal or fixed charge, and the layer was put at the interface by hand. The potentials have no explicit long-range electrostatics. PET-MAD's energies favour large dipoles more than r²SCAN's do, so it probably exaggerates differences between layers. The slab's free faces can set its gap. The melt's height is fixed by an assumed volume for each oxide, which the added thickness mostly repeats.", "note": "This is one small glass. Its step scatters from glass to glass by 0.6 to 1.2 V, depending on the layer, so only the mean of many is a prediction. A state's shares are as the DFT code divides it among the atoms, and another division would give other shares.", "zero_of_the_shifts": "The blank only adds HfO₂ to HfO₂, which should shift nothing, yet its vacuum step lies 0.21 ± 0.05 V from that of the stack with no layer, for an unknown cause. So the zero of these shifts is unsure by about that much, and those from the blank were mostly more negative than the measured ones.", "threshold_shift_of_all_cells_V": {"mean": -0.625, "standard_error": 0.087, "cells": 96, "mean_from_the_stack_with_no_layer": -0.365}, "r2SCAN": {"vacuum_step_hafnia_less_silica_eV": -0.591, "slab_gap_eV": 1.772, "highest_filled_state_shares": {"Si": 0.0, "O": 0.94, "Hf": 0.05, "Hg": 0.02}, "lowest_empty_state_shares": {"Si": 0.02, "O": 0.51, "Hf": 0.03, "Hg": 0.43}, "threshold_shift_V": -1.216, "largest_force_left_eV_per_angstrom": 0.11, "dopants": {"Hg": {"effective_coordination_number": 3.54, "oxygen_bond_angstrom": 2.209, "share_of_its_oxygens_on_Si": 0.27, "share_of_its_oxygens_on_Hf": 0.91}}, "Si_O_Si_bridges": 44, "oxygens_on_one_Si": 9, "O_O_bonds": 0}, "structure_from_the_learned_potentials": {"cell_angstrom": [10.5, 10.5, 28.0], "elements": "Si O O Si O O Si O O O O O O O O O O O Si Si O Si O O O O Si Si O O Si O O Si Si O Si O Si Si O O O O Si Si O O O O O O O Si Si O O O Si Si Si O O Si O O O Si O O O Si O Hf Hf O Hf O O O Hf O O Hf O O O O O O Hf Hf Hf O O O O Hf O Hf Hf O O Hf Hf O O Hf O Hf Hf O Hf O Hf O Hf O O O O O Hf O O Hf O O O Hf O O O O O O O O O O O Hf O Hf O Hg O Hg O Hg Hg O", "tags": "11011001011100100110111101100100010001010000011110010010001101101000101011122212211221222112121122221112122112222112111122112212112121122122111211111111", "positions_angstrom": [[3.902, 9.963, 11.618], [3.473, 6.885, 9.847], [6.627, 9.704, 5.603], [9.114, 1.942, 11.986], [7.705, 5.941, 16.503], [6.718, 4.893, 7.797], [4.509, 2.993, 8.51], [5.893, 2.9, 9.333], [7.6, 8.615, 7.895], [10.4, 0.952, 12.361], [5.192, 5.961, 11.549], [6.972, 9.518, 12.862], [5.556, 5.339, 5.46], [1.045, 4.351, 6.12], [3.823, 9.767, 10.027], [8.348, 3.036, 8.46], [1.243, 9.675, 5.734], [7.362, 4.699, 10.441], [1.128, 6.139, 11.433], [0.204, 8.68, 6.51], [4.118, 8.399, 12.073], [6.707, 10.469, 11.605], [2.534, 0.092, 12.229], [0.71, 7.411, 10.512], [4.457, 6.346, 7.579], [6.66, 9.732, 10.149], [3.922, 6.927, 11.401], [7.862, 9.688, 6.68], [9.864, 2.401, 6.423], [0.989, 4.756, 10.608], [4.021, 10.445, 8.62], [7.293, 3.114, 6.012], [2.915, 6.08, 5.487], [0.675, 3.224, 10.096], [3.371, 5.82, 8.642], [4.822, 3.277, 6.93], [7.117, 3.914, 9.041], [10.382, 5.135, 16.908], [1.555, 5.878, 6.376], [6.809, 5.986, 11.295], [3.652, 4.265, 9.06], [3.831, 10.454, 5.499], [1.917, 5.953, 7.957], [3.85, 1.557, 8.709], [6.113, 4.17, 6.458], [1.23, 0.685, 11.45], [7.101, 7.19, 10.229], [0.325, 6.115, 12.907], [5.152, 0.464, 11.878], [1.891, 1.73, 6.352], [5.171, 9.845, 7.638], [1.66, 2.103, 10.763], [8.015, 0.734, 7.168], [0.844, 2.901, 6.857], [9.543, 3.746, 17.415], [9.223, 9.119, 6.002], [2.683, 10.059, 7.784], [0.941, 3.118, 8.47], [0.158, 8.767, 9.725], [7.588, 8.564, 9.532], [2.395, 0.167, 6.297], [2.622, 6.239, 12.108], [7.829, 1.118, 11.421], [8.362, 2.306, 6.989], [0.862, 10.068, 10.342], [4.749, 7.971, 5.58], [0.517, 7.113, 6.119], [4.431, 6.442, 5.965], [9.092, 8.8, 10.088], [0.293, 8.938, 8.117], [9.721, 2.87, 10.764], [5.069, 9.499, 6.039], [0.165, 9.077, 16.722], [4.15, 0.42, 16.985], [7.329, 2.607, 14.864], [3.885, 9.146, 20.721], [5.003, 7.398, 21.01], [6.368, 0.395, 22.482], [5.287, 5.591, 16.884], [3.884, 5.651, 20.721], [5.0, 0.397, 21.007], [2.86, 5.467, 16.19], [5.659, 2.322, 16.787], [7.666, 9.14, 22.11], [3.885, 2.149, 20.719], [7.793, 7.495, 18.6], [9.136, 5.644, 20.722], [6.412, 2.141, 20.524], [8.81, 0.391, 22.532], [5.339, 3.892, 18.852], [6.52, 6.066, 14.88], [2.418, 9.145, 22.114], [1.247, 5.644, 18.409], [3.561, 3.898, 22.534], [0.149, 7.36, 18.922], [3.018, 2.146, 16.812], [8.81, 3.889, 22.531], [5.0, 3.899, 21.007], [8.815, 7.392, 22.538], [7.663, 2.14, 22.108], [6.259, 9.501, 14.769], [5.766, 9.133, 16.882], [3.079, 9.164, 16.804], [2.415, 2.147, 22.109], [1.428, 9.126, 18.338], [1.119, 3.897, 22.483], [9.137, 9.14, 20.721], [6.832, 9.234, 18.549], [7.835, 0.471, 18.28], [10.254, 7.392, 21.013], [10.25, 3.892, 21.008], [1.166, 9.136, 20.53], [7.665, 5.641, 22.11], [0.181, 0.345, 18.916], [4.205, 7.486, 16.999], [3.567, 7.399, 22.54], [1.466, 2.018, 18.442], [8.023, 3.874, 18.357], [4.721, 0.173, 15.048], [6.094, 4.145, 14.585], [6.414, 9.138, 20.526], [6.373, 7.392, 22.484], [4.067, 3.86, 17.181], [2.618, 0.345, 18.512], [6.369, 3.895, 22.482], [2.415, 5.647, 22.113], [8.558, 2.7, 13.284], [1.162, 2.141, 20.526], [8.569, 3.338, 16.075], [6.744, 2.168, 18.461], [6.413, 5.642, 20.525], [7.787, 7.936, 14.841], [1.163, 5.641, 20.528], [2.562, 3.992, 18.511], [7.519, 0.567, 15.259], [3.561, 0.398, 22.532], [9.134, 2.14, 20.718], [5.312, 0.463, 18.813], [1.124, 7.392, 22.489], [1.119, 0.397, 22.483], [2.559, 7.191, 18.219], [6.759, 5.728, 18.342], [5.255, 7.391, 18.795], [10.251, 0.391, 21.008], [10.476, 3.873, 18.936], [9.265, 7.308, 13.616], [7.359, 6.084, 12.813], [1.657, 5.678, 14.596], [10.485, 2.349, 17.095], [9.426, 0.385, 16.504], [9.315, 7.419, 16.78], [5.123, 7.497, 15.011]]}, "structure_after_r2SCAN": {"cell_angstrom": [10.5, 10.5, 28.0], "elements": "Si O O Si O O Si O O O O O O O O O O O Si Si O Si O O O O Si Si O O Si O O Si Si O Si O Si Si O O O O Si Si O O O O O O O Si Si O O O Si Si Si O O Si O O O Si O O O Si O Hf Hf O Hf O O O Hf O O Hf O O O O O O Hf Hf Hf O O O O Hf O Hf Hf O O Hf Hf O O Hf O Hf Hf O Hf O Hf O Hf O O O O O Hf O O Hf O O O Hf O O O O O O O O O O O Hf O Hf O Hg O Hg O Hg Hg O", "tags": "11011001011100100110111101100100010001010000011110010010001101101000101011122212211221222112121122221112122112222112111122112212112121122122111211111111", "positions_angstrom": [[4.022, 9.988, 11.614], [3.547, 6.878, 9.846], [6.627, 9.704, 5.603], [9.254, 2.047, 11.97], [8.319, 5.839, 16.096], [6.718, 4.893, 7.797], [4.509, 2.993, 8.51], [5.887, 2.919, 9.35], [7.6, 8.615, 7.895], [10.492, 0.993, 12.325], [5.292, 5.968, 11.579], [7.245, 9.49, 12.558], [5.556, 5.339, 5.46], [1.045, 4.351, 6.12], [3.875, 9.769, 10.027], [8.348, 3.036, 8.46], [1.243, 9.675, 5.734], [7.423, 4.756, 10.382], [1.275, 6.108, 11.38], [0.204, 8.68, 6.51], [4.268, 8.426, 12.047], [6.845, 10.584, 11.473], [2.638, 0.101, 12.221], [0.783, 7.374, 10.483], [4.457, 6.346, 7.579], [6.814, 9.928, 9.986], [4.047, 6.958, 11.389], [7.862, 9.688, 6.68], [9.864, 2.401, 6.423], [1.237, 4.74, 10.533], [4.021, 10.445, 8.62], [7.293, 3.114, 6.012], [2.915, 6.08, 5.487], [0.808, 3.227, 10.083], [3.371, 5.82, 8.642], [4.822, 3.277, 6.93], [7.117, 3.914, 9.041], [10.965, 5.186, 16.553], [1.555, 5.878, 6.376], [6.894, 6.039, 11.242], [3.652, 4.265, 9.06], [3.831, 10.454, 5.499], [1.917, 5.953, 7.957], [3.85, 1.557, 8.709], [6.113, 4.17, 6.458], [1.323, 0.668, 11.435], [7.033, 7.289, 10.206], [0.469, 5.898, 12.81], [5.282, 0.487, 11.809], [1.891, 1.73, 6.352], [5.171, 9.845, 7.638], [1.763, 2.066, 10.716], [8.015, 0.734, 7.168], [0.844, 2.901, 6.857], [10.235, 3.804, 17.193], [9.223, 9.119, 6.002], [2.683, 10.059, 7.784], [0.941, 3.118, 8.47], [0.204, 8.734, 9.728], [7.63, 8.617, 9.518], [2.395, 0.167, 6.297], [2.735, 6.312, 12.101], [7.895, 1.315, 11.44], [8.362, 2.306, 6.989], [0.92, 10.019, 10.37], [4.749, 7.971, 5.58], [0.517, 7.113, 6.119], [4.431, 6.442, 5.965], [9.141, 8.736, 10.091], [0.293, 8.938, 8.117], [9.85, 2.952, 10.74], [5.069, 9.499, 6.039], [0.886, 9.187, 16.353], [4.879, 0.563, 16.755], [7.633, 2.535, 14.828], [4.788, 9.271, 20.356], [5.906, 7.522, 20.644], [7.271, 0.52, 22.117], [5.868, 5.816, 16.654], [4.787, 5.776, 20.356], [5.903, 0.521, 20.642], [3.276, 5.479, 16.013], [6.317, 2.268, 16.555], [8.569, 9.265, 21.745], [4.788, 2.273, 20.354], [8.577, 7.623, 18.111], [10.039, 5.768, 20.356], [7.315, 2.265, 20.158], [9.713, 0.515, 22.167], [6.22, 4.007, 18.431], [6.925, 6.066, 14.709], [3.32, 9.27, 21.749], [2.092, 5.726, 17.997], [4.464, 4.023, 22.168], [0.958, 7.451, 18.514], [3.718, 2.272, 16.468], [9.713, 4.014, 22.166], [5.903, 4.024, 20.642], [9.718, 7.517, 22.173], [8.566, 2.265, 21.743], [6.776, 9.553, 14.506], [6.388, 9.312, 16.613], [3.737, 9.325, 16.508], [3.318, 2.272, 21.744], [2.172, 9.276, 17.976], [2.022, 4.022, 22.118], [10.04, 9.265, 20.356], [7.628, 9.382, 18.184], [8.665, 0.572, 17.894], [11.157, 7.517, 20.648], [11.153, 4.017, 20.643], [2.069, 9.26, 20.165], [8.568, 5.766, 21.745], [0.992, 0.477, 18.523], [4.931, 7.706, 16.795], [4.47, 7.524, 22.175], [2.249, 2.173, 18.051], [8.891, 4.12, 18.256], [5.377, 0.394, 14.759], [6.305, 4.123, 14.693], [7.316, 9.263, 20.161], [7.276, 7.517, 22.118], [4.86, 3.947, 16.789], [3.424, 0.504, 18.241], [7.272, 4.02, 22.116], [3.318, 5.772, 21.748], [8.82, 2.9, 13.251], [2.065, 2.265, 20.16], [8.897, 3.035, 16.221], [7.647, 2.313, 18.096], [7.316, 5.767, 20.16], [8.264, 8.035, 14.702], [2.066, 5.766, 20.162], [3.428, 4.107, 18.203], [8.127, 0.559, 14.918], [4.464, 0.523, 22.167], [10.038, 2.264, 20.352], [6.168, 0.575, 18.514], [2.026, 7.516, 22.124], [2.022, 0.522, 22.118], [3.368, 7.318, 17.984], [7.512, 5.849, 18.005], [6.106, 7.563, 18.502], [11.154, 0.516, 20.643], [11.366, 3.956, 18.561], [9.649, 7.27, 13.529], [7.581, 6.104, 12.694], [1.966, 5.554, 14.467], [11.205, 2.487, 16.705], [10.186, 0.476, 16.056], [10.097, 7.424, 16.467], [5.646, 7.63, 14.782]]}, "run_times": ["melt and quench of 2 cells with the learned potential PET-MAD, 64 runs (152 atoms): 1,968 to 5,319 s each on 4 vCPUs (AMD EPYC, Intel Xeon).", "r²SCAN relaxation, 122 runs (152 atoms): 125 to 1,780 s each on 16 vCPUs (AMD EPYC, Intel Xeon).", "HSE06 single point, 4 runs (152 atoms): 335 to 426 s each on 16 vCPUs (AMD EPYC)."]}